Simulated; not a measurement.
{"formula": "ZnS", "space_group": "P6_3mc", "property": "point defect", "of": {"defect": "O on S's site", "site": ["S", "2b", "1/3", "2/3", 0.1752]}, "method": {"name": "HSE06 supercell at one k-point, with the atoms held where r²SCAN left them after a search in PBEsol, and corrected for its size", "program": "VASP 6.6.1, with our DFT code for the band gap and the permittivities, and pydefect 0.10.1 for the correction", "known_error": "This sort of defect wasn't checked systematically, but donors' levels deeper than 0.1 eV were 0.3 eV from measured ones on average, and anion vacancies' 0.5 eV."}, "notes": ["An electron that might trap itself beside it wasn't sought. Only the nearest neighbours are listed, so longer bonds may be left out.", "The remaining notes are on the crystal's structure and ground state.", "The gap in r²SCAN is typically 20 to 30% too narrow, by our tests."], "caution": "Some of these results are doubtful; see the notes after them.", "structure": {"cell": {"a": 3.811, "c": 31.137}, "sites": [["Zn", "2a", 0, 0, 0], ["Zn", "2a", 0, 0, 0.2002], ["Zn", "2b", "1/3", "2/3", 0.1001], ["Zn", "2b", "1/3", "2/3", 0.4001], ["Zn", "2b", "1/3", "2/3", 0.8001], ["S", "2a", 0, 0, 0.0749], ["S", "2a", 0, 0, 0.2751], ["S", "2b", "1/3", "2/3", 0.1752], ["S", "2b", "1/3", "2/3", 0.475], ["S", "2b", "1/3", "2/3", 0.8751]], "relaxed_in": "r²SCAN", "starting_structure": "a measured one from the Crystallography Open Database"}, "values": {"host_band_gap_eV": 3.38, "stable_charges": [0], "transition_levels": []}, "ground_state": {"method": "r²SCAN", "program": "our DFT code", "energy_above_hull_meV_per_atom": 0, "magnetic_order": "none"}, "notes_on_the_results": {"notes": ["Charges from +2 to −2 were calculated, in a supercell of 180 atoms whose images lie 11.4 Å apart. There, at one mean-value k-point, away from Γ, VASP relaxed 19 defect structures with PBEsol, and then, with r²SCAN, the best at each charge that the defect held. A relaxation stops, often at its first step in the second functional, once it is predicted to gain under 4 meV more in the first or 8 meV in the second, and that gain is counted. One that runs out of steps may have up to 50 meV left. The size correction (after Kumagai and Oba) uses a static permittivity of 8.5 to 8.6 by axis. Of three sites it is on the one that is lowest at a charge of 0, by 0.01 and 0.01 eV in PBEsol. Its other charges were started only there, and on another site its levels may differ. Of the five sites that S has, only three were calculated.", "VASP then ran HSE06 on two of the defect's structures and on the perfect cell, with the atoms held. Those are the states that were stable in r²SCAN or might become so, and the hybrid hasn't tested any other charge. The valence-band top is the perfect cell's highest level, moved by r²SCAN's step from its k-point to the true top, and the gap of 3.4 eV is HSE06's by our DFT code.", "The defect is neutral at every Fermi level, with no level found in the gap. No positive state was found to be stable in the gap. No negative state was found to be stable in the gap (though the crossing (0/−1) lies only 0.26 eV inside the conduction band).", "Counting from the valence-band top, the study from r²SCAN's energies, in the same gap, has no level in the gap.", "At a charge of 0, it has 4 Zn at 2.06 Å, where S had 4 Zn at 2.33 Å.", "HSE06 often makes so wide a gap too narrow, by a few tenths of an eV or, in the widest, by over 2 eV, so levels may lie further from one edge or both than is given, and one just inside the true gap may be missed.", "Another form of this crystal is 1 meV per atom lower, so this one may be unstable to a distortion that this supercell can't hold."]}, "run_times": {"this_property": ["Our DFT code, r²SCAN single point (20 atoms, 36 k-points): 9 s on 4 vCPUs (AMD EPYC).", "Our DFT code, HSE06 single point (20 atoms, 36 k-points): 36 s on 16 vCPUs (AMD EPYC).", "Our DFT code, r²SCAN single point with band energies (20 atoms, 64 k-points, bands at 4 k-points): 15 s on 4 vCPUs (AMD EPYC).", "Our DFT code, r²SCAN DFPT Γ-point phonons, permittivity and Born charges with their ground state (20 atoms, 49 k-points, further k-points of its own for the field's response): 92 s on 16 vCPUs (AMD EPYC).", "pydefect, finite-size charge corrections, 17 runs: 2 to 5 s each on 4 vCPUs, summing to 64 s.", "Its runs, timed or not, include those on the perfect crystal, and the semilocal search for the defect's structures."]}}